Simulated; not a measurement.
{"formula": "C16H24N6O22", "space_group": "P-1", "property": "band gap", "method": {"name": "HSE06, without phonons or spin–orbit coupling, but for the values that name the coupling", "program": "dft", "known_error": ""}, "notes": ["Coordinates of k are in the reciprocal axes of the conventional cell."], "values": {"band_gap_eV": 3.94, "gap_type": "indirect, but nearly direct", "valence_top_at": "zone-boundary point k = (0.5, 0.5, 0.5)", "conduction_bottom_at": "zone-boundary point k = (0, 0.5, 0.5)", "least_direct_gap_eV": 3.96, "least_direct_gap_at": "zone-boundary point k = (0.5, 0, 0.5)", "band_gap_with_spin_orbit_eV": 3.94}, "structure": {"cell": {"a": 7.136, "b": 9.175, "c": 9.391, "alpha": 83.03, "beta": 85.15, "gamma": 73.17}, "sites": [["C", "2i", 0.1119, 0.2597, 0.3313], ["C", "2i", 0.1417, 0.9714, 0.1947], ["C", "2i", 0.1656, 0.2405, 0.175], ["C", "2i", 0.1868, 0.1075, 0.11], ["C", "2i", 0.2603, 0.3558, 0.9633], ["C", "2i", 0.2813, 0.2228, 0.8971], ["C", "2i", 0.3222, 0.4896, 0.8881], ["C", "2i", 0.3396, 0.2084, 0.7397], ["H", "2i", 0.0158, 0.6224, 0.3064], ["H", "2i", 0.1765, 0.7548, 0.1888], ["H", "2i", 0.1791, 0.5287, 0.2015], ["H", "2i", 0.1924, 0.887, 0.536], ["H", "2i", 0.2368, 0.2354, 0.5103], ["H", "2i", 0.3244, 0.9189, 0.8804], ["H", "2i", 0.3011, 0.7069, 0.8945], ["H", "2i", 0.3256, 0.4812, 0.5783], ["H", "2i", 0.3389, 0.5451, 0.4016], ["H", "2i", 0.3711, 0.6528, 0.5279], ["H", "2i", 0.3741, 0.8454, 0.7315], ["H", "2i", 0.3987, 0.8805, 0.4641], ["O", "2i", 0.0475, 0.661, 0.6288], ["O", "2i", 0.0573, 0.9819, 0.3135], ["O", "2i", 0.1547, 0.6039, 0.2727], ["O", "2i", 0.1986, 0.8488, 0.127], ["O", "2i", 0.2285, 0.3056, 0.6508], ["O", "2i", 0.2457, 0.6155, 0.947], ["O", "2i", 0.2618, 0.1967, 0.4106], ["O", "2i", 0.3306, 0.8374, 0.5471], ["O", "2i", 0.3785, 0.8229, 0.8361], ["O", "2i", 0.4408, 0.4719, 0.7851], ["O", "2i", 0.4821, 0.1021, 0.7077], ["N", "2i", 0.201, 0.3633, 0.1009], ["N", "2i", 0.2453, 0.1, 0.9718], ["N", "2i", 0.3972, 0.5389, 0.5014]], "relaxed_in": "r²SCAN+rVV10", "starting_structure": "a measured one from the Crystallography Open Database"}, "ground_state": {"method": "r²SCAN+rVV10", "program": "dft", "energy_above_hull_meV_per_atom": 148, "band_gap_eV": 2.75, "magnetic_order": "none"}, "notes_on_the_results": {"notes": ["Spin–orbit coupling doesn't change the gap in r²SCAN on this structure, and so is taken not to change HSE06's.", "The remaining notes are on the crystal's structure and ground state.", "Its volume ends 6% smaller than in the measured structure from which it began. The calculation leaves out thermal and zero-point expansion."]}, "run_times": {"this_property": ["HSE06 single point with band energies (68 atoms, 24 k-points, bands at 5 k-points): 77 s on 32 vCPUs (Intel Xeon).", "r²SCAN single point, 2 runs (68 atoms): 10 s (24 k-points) and 30 s (72 k-points) on 16 vCPUs (Intel Xeon).", "r²SCAN single point with band energies, 2 runs (68 atoms, 24 k-points): 36 s (bands at 30 k-points) and 49 s (bands at 77 k-points) on 16 vCPUs (Intel Xeon).", "r²SCAN+SOC single point with band energies (68 atoms, 24 k-points, with a search for the band edges over many further k-points): 43 s on 16 vCPUs (Intel Xeon).", "Together these used 86 vCPU-minutes.", "Of these, the runs added for a study of the band edges with spin–orbit coupling (methods run: r²SCAN, r²SCAN+SOC) used 45 vCPU-minutes.", "A calculation may also rest on runs that weren't added for it."]}}